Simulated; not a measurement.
{"formula": "Fe4Rh5Ir4", "space_group": "I4/m", "property": "altermagnetism and spin splitting", "method": {"name": "r²SCAN", "program": "dft", "known_error": "Its classing of a given order agreed with a second analysis for all 137 antiferromagnets in our tests, so it is as sure as the calculated order and structure."}, "notes": ["The values leave out spin–orbit coupling.", "The remaining notes are on the crystal's structure and ground state.", "r²SCAN puts the magnetic metals Cr, Fe and Co too low in energy beside many of their compounds, so one that has been made can seem unstable, most of all where that element is among its competing phases.", "r²SCAN can give a metal moments that are too large, or that the real one lacks, and can choose the wrong order."], "caution": "The crystal's structure or ground state is in some doubt; see the notes after the results.", "structure": {"cell": {"a": 9.592, "c": 3.826}, "sites": [["Fe", "8h", 0.1464, 0.2274, 0], ["Rh", "2a", 0, 0, 0], ["Rh", "8h", 0.3085, 0.4537, 0], ["Ir", "8h", 0.0834, 0.6139, 0]], "relaxed_in": "r²SCAN", "starting_structure": "a calculated one from the Alexandria database"}, "values": {"is_altermagnet": false, "largest_spin_moment_within_a_sphere_μB": 3.27, "best_other_order_less_best_altermagnet_meV_per_magnetic_atom": -37}, "ground_state": {"method": "r²SCAN", "program": "dft", "energy_above_hull_meV_per_atom": 63, "magnetic_order": "antiferromagnetic"}, "notes_on_the_results": {"notes": ["In the calculated order, spins are parallel out to 2.79 Å, and opposed in half of the Fe–Fe pairs at 3.67 Å and in none at 3.83 Å. The real crystal's pattern can be another.", "It isn't an altermagnet, since a translation takes one spin's atoms to the other's, which makes the two spins' bands the same at every k-point. Of the orders that were searched, the best altermagnet lies 37 meV per Fe higher. That compares the best order of each sort on the structure and k-points of the search's rougher runs, and so leaves out what each gains by relaxing.", "The remaining notes are on the crystal's structure and ground state.", "In its magnetic order, a distortion strains the crystal by up to 0.2%, which is averaged out in the structure that is given."]}}